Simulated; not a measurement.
{"formula": "MgRhIrZn", "space_group": "F-43m", "property": "Bader charges", "method": {"name": "r²SCAN, with Bader's analysis of the density", "program": "our DFT code", "known_error": "In our tests on over 100 crystals, our DFT code's and VASP's mean charges of an element differed by 0.01 e in the median, and by about 0.3 e at most, in perchlorates, where our DFT code's match a calculation with all the electrons."}, "notes": ["A Bader charge is not an oxidation state: in a salt it's usually smaller, and in an alloy it also counts how the atoms share the space.", "Our own script averages the atoms' charges, and gives any maximum of the density on a bond between two like atoms of a non-metal or metalloid to those atoms.", "Electrons between the atoms, as in an electride, count as an atom's unless the density has a maximum there.", "The values leave out spin–orbit coupling."], "structure": {"cell": {"a": 6.075}, "sites": [["Mg", "4a", 0, 0, 0], ["Rh", "4c", 0.25, 0.25, 0.25], ["Ir", "4d", 0.75, 0.75, 0.75], ["Zn", "4b", 0.5, 0.5, 0.5]], "relaxed_in": "r²SCAN", "starting_structure": "a calculated one from the Alexandria database"}, "values": {"mean_charges_e": {"Mg": 1.61, "Rh": -0.76, "Ir": -1.3, "Zn": 0.45}, "mean_basin_volumes_Å3": {"Mg": 4.8, "Rh": 18.5, "Ir": 22.0, "Zn": 10.8}}, "ground_state": {"method": "r²SCAN", "program": "our DFT code", "energy_above_hull_meV_per_atom": 93, "magnetic_order": "none"}, "run_times": {"this_property": ["Our DFT code, r²SCAN single point with Bader charges (4 atoms, 16×16×16 k-mesh): 16 s on 4 vCPUs (AMD EPYC)."]}}